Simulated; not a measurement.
{"material": "AlN with Sc on 25% of the cation sites, with the dopants in quasi-random arrangement 3, stress-free", "wanted": "its permittivity, stiffness and piezoelectric constants", "series": ["AlN with 12 Sc on cation sites, in a cell of 48 formula units, stress-free: the dopants' arrangement changes", "AlN with n Sc on cation sites, in a cell of 48 formula units, with the dopants in quasi-random arrangement 3, stress-free: the number n changes", "AlN with 12 X on cation sites, in a cell of 48 formula units, with the dopants in quasi-random arrangement 3, stress-free: the element X changes"], "method": "Plane-wave PAW DFT in our DFT code, at 0 K, in a neutral periodic cell of 48 formula units, Al36Sc12N48, with a smooth cutoff centred at 570 eV (510 in HSE06). Structures were searched with the learned potential PET-MAD, and relaxed on the forces of r²SCAN+rVV10. The cations are in one fixed quasi-random arrangement. The cell's a and c are relaxed, and it keeps its hexagonal shape. Values in r²SCAN, PBEsol, LDA and HSE06 are each relaxed again in that functional, on its own lattice. Gaps are between the last filled and the first empty level on four k-points that include Γ, after a search for lower electronic states. Optical permittivities and Born charges are by perturbation theory, on k-points that our DFT code refines. The ions' harmonic response, the stiffness and the Berry phases are by finite differences on the k-point (¼, ¼, ¼), and in HSE06 on those four points.", "definitions": "Permittivities are relative and at fixed strain, stiffnesses are at fixed field, and piezoelectric constants are the proper ones. All are those of one domain, with no part from moving walls, hopping defects or a change of phase. Axis 3 is c, from a cation to the anion that it bonds along c, and the tensors are averaged about it. d33f = e33/C33 and e31f = e31 − e33·C13/C33 are a clamped film's, kt² = e33²/(e33² + ε₀·ε33·C33), and the sound speed is the longitudinal one at open circuit. The effective polar frequency is that at which one vibration with all the Born charges' strength would give the ions' part of the permittivity. The shifts are means along axis 3, for a field or a strain along it, and linearity is tested only there. Coordinations are Hoppe's effective ones.", "known_errors": ["Mean errors of r²SCAN+rVV10 against measurements at room temperature, with marks that were set beforehand: undoped wurtzites' stiffness, 5% on 15 values (mark 10%); undoped wurtzites' piezoelectric constants, 17% on 6 values (mark 20%); undoped wurtzites' static permittivity, 8% on 5 values (mark 15%); AlScN's stiffness, 5% on 14 values (mark 10%) and 8% on 6 changes with doping (mark 50%); AlScN's piezoelectric constants e, 10% on 11 values (mark 20%) and 22% on 2 changes with doping (mark 50%); AlScN's piezoelectric constants d, 13% on 7 values (mark 30%); d33 in wurtzite alloys other than AlScN, 57% on 4 values (mark 30%), which misses; their gain in d33, 37% on 6 changes with doping (mark 50%); AlN alloys' coupling, 36% on 7 values (mark 30%) and 65% on 2 changes with doping (mark 50%), which misses; AlN alloys' sound speed, 6% on 5 values (mark 7%) and 20% on 3 changes with doping (mark 50%); AlN alloys' static permittivity, 19% on 8 values (mark 20%); wurtzites' optical permittivity, 12% on 11 values (mark 10%) and 37% on 5 changes with doping (mark 50%), which misses.", "For AlN and its alloys alone, the sizes were off by these amounts: static permittivity −35 to +15% (9 values); constants e −13 to +24% (14 values); constants d −22 to +28% (9 values); coupling −4 to +94% (7 values); stiffness −16 to +14% (19 values); optical permittivity −6 to −3% (3 values).", "Most alloys' measured values are films' or resonators', and laboratories differ by up to about half, so that error may not all be the method's. Strained films, GaN's piezoelectric constants and hosts other than AlN, GaN and ZnO weren't checked against measurements.", "Against denser k-meshes, in three alloys, the semilocal permittivities, stiffnesses and e33 moved by 0.2% at most, and the shears' e by under 2%.", "In 8 polar cells VASP, along our DFT code's patterns of shifts, differed on average by 12.6% in the ions' part of ε33, 1.2% in e33 and 0.3% in C33.", "In 12 nitride alloys, the standard deviation between two or three quasi-random arrangements was 0 to 8% in e33, 1 to 12% in d33f and 0 to 5% in ε33."], "phases": {"wurtzite": {"static_permittivity_33": {"r²SCAN+rVV10": 11.71, "r²SCAN": 11.71, "PBEsol": 12.54, "LDA": 12.32, "HSE06": 11.61}, "static_permittivity_11": {"r²SCAN+rVV10": 9.04, "r²SCAN": 9.07, "PBEsol": 9.58, "LDA": 9.39, "HSE06": 8.88}, "optical_permittivity_33": {"r²SCAN+rVV10": 5.0, "r²SCAN": 4.98, "PBEsol": 5.48, "LDA": 5.41, "HSE06": 4.8}, "optical_permittivity_11": {"r²SCAN+rVV10": 4.79, "r²SCAN": 4.77, "PBEsol": 5.2, "LDA": 5.14, "HSE06": 4.6}, "e33_C_per_m2": {"r²SCAN+rVV10": 2.23, "r²SCAN": 2.15, "PBEsol": 2.34, "LDA": 2.47, "HSE06": 2.25}, "e31_C_per_m2": {"r²SCAN+rVV10": -0.7, "r²SCAN": -0.67, "PBEsol": -0.73, "LDA": -0.76, "HSE06": -0.69}, "e15_C_per_m2": {"r²SCAN+rVV10": -0.25, "r²SCAN": -0.24, "PBEsol": -0.27, "LDA": -0.28, "HSE06": -0.25}, "d33_pm_per_V": {"r²SCAN+rVV10": 15.2, "r²SCAN": 14.2, "PBEsol": 18.7, "LDA": 19.7, "HSE06": 15.5}, "d31_pm_per_V": {"r²SCAN+rVV10": -5.6, "r²SCAN": -5.2, "PBEsol": -6.8, "LDA": -7.2, "HSE06": -5.6}, "d15_pm_per_V": {"r²SCAN+rVV10": -2.4, "r²SCAN": -2.3, "PBEsol": -2.7, "LDA": -2.7, "HSE06": -2.3}, "d33f_pm_per_V": {"r²SCAN+rVV10": 9.24, "r²SCAN": 8.82, "PBEsol": 10.72, "LDA": 11.02, "HSE06": 9.4}, "e31f_C_per_m2": {"r²SCAN+rVV10": -1.89, "r²SCAN": -1.78, "PBEsol": -2.1, "LDA": -2.26, "HSE06": -1.91}, "thickness_coupling_kt2_percent": {"r²SCAN+rVV10": 16.6, "r²SCAN": 15.5, "PBEsol": 18.5, "LDA": 20.0, "HSE06": 17.1}, "C33_GPa": {"r²SCAN+rVV10": 242, "r²SCAN": 244, "PBEsol": 219, "LDA": 224, "HSE06": 240}, "C11_GPa": {"r²SCAN+rVV10": 329, "r²SCAN": 328, "PBEsol": 310, "LDA": 324, "HSE06": 331}, "C12_GPa": {"r²SCAN+rVV10": 151, "r²SCAN": 147, "PBEsol": 147, "LDA": 157, "HSE06": 150}, "C13_GPa": {"r²SCAN+rVV10": 130, "r²SCAN": 127, "PBEsol": 128, "LDA": 136, "HSE06": 130}, "C44_GPa": {"r²SCAN+rVV10": 106, "r²SCAN": 106, "PBEsol": 99, "LDA": 103, "HSE06": 108}, "sound_speed_along_c_km_per_s": {"r²SCAN+rVV10": 9.28, "r²SCAN": 9.29, "PBEsol": 8.94, "LDA": 9.02, "HSE06": 9.27}, "gap_eV": {"r²SCAN+rVV10": 4.03, "r²SCAN": 4.07, "PBEsol": 3.52, "LDA": 3.49, "HSE06": 4.93}, "lattice_constants_A": {"r²SCAN+rVV10": [3.222, 4.997], "r²SCAN": [3.225, 5.011], "PBEsol": [3.228, 4.99], "LDA": [3.204, 4.941], "HSE06": [3.223, 4.995]}, "what_explains_them_in_r²SCAN+rVV10": {"c_over_a": 1.551, "mean_u": 0.3908, "least_and_most_buckling_of_a_column_A": [0.37, 0.62], "volume_per_cation_site_A3": 22.46, "density_g_per_cm3": 3.363, "by_element": {"Al": {"coordination": 4.0, "bond_A": 1.905, "bader_charge_e": 2.49, "born_charge_11_33_e": [2.6, 2.76], "shift_against_N_pm_per_MV_per_cm": 0.25, "shift_against_N_pm_per_percent_of_strain": 0.96}, "Sc": {"coordination": 4.0, "bond_A": 2.062, "bader_charge_e": 1.88, "born_charge_11_33_e": [2.99, 3.17], "shift_against_N_pm_per_MV_per_cm": 0.39, "shift_against_N_pm_per_percent_of_strain": 2.39}, "N": {"coordination": 3.8, "bond_A": 1.931, "bader_charge_e": -2.34, "born_charge_11_33_e": [-2.7, -2.87]}}, "largest_shear_stress_that_the_held_shape_leaves_GPa": 0.3, "effective_polar_frequency_11_33_per_cm": [627, 530], "ions'_part_of_the_permittivity_33": {"linear": 6.71, "between fields of ±1 MV/cm": 6.7}, "with_the_ions_clamped": {"e33_C_per_m2": -0.5, "C33_GPa": 387}, "ions'_part_of_e33_C_per_m2": {"linear": 2.73, "between strains of ±0.5%": 2.74}}}}, "changes": {"from": "AlN with Sc on 25% of the cation sites, stress-free", "the wurtzite phase's static permittivity along c": {"r²SCAN+rVV10": -0.26, "r²SCAN": -0.27, "PBEsol": -0.26, "LDA": -0.26, "HSE06": -0.25, "methods_agree_on_the_sign": "yes"}, "the wurtzite phase's e33, in C/m²": {"r²SCAN+rVV10": -0.02, "r²SCAN": -0.02, "PBEsol": -0.02, "LDA": -0.02, "HSE06": -0.02, "methods_agree_on_the_sign": "yes"}, "the wurtzite phase's d33 with its plane clamped, in pm/V": {"r²SCAN+rVV10": 0.18, "r²SCAN": 0.16, "PBEsol": 0.17, "LDA": 0.18, "HSE06": 0.2, "methods_agree_on_the_sign": "yes"}, "the wurtzite phase's thickness coupling kt², in %": {"r²SCAN+rVV10": 0.5, "r²SCAN": 0.5, "PBEsol": 0.5, "LDA": 0.5, "HSE06": 0.5, "methods_agree_on_the_sign": "yes"}, "the wurtzite phase's C33, in GPa": {"r²SCAN+rVV10": -6, "r²SCAN": -7, "PBEsol": -5, "LDA": -6, "HSE06": -6, "methods_agree_on_the_sign": "yes"}}, "r²SCAN+rVV10_structure_of_the_wurtzite_phase": {"cell_A": [[9.665, 0.0, 0.0], [0.0, 11.16, 0.0], [0.0, 0.0, 9.994]], "fractional_positions": {"Al": "0.0011 0.0058 0.9997; 0.1642 0.2477 0.0005; 0.0006 0.1661 0.2516; 0.1676 0.4053 0.2519; 0.9983 0.0041 0.5027; 0.1659 0.2524 0.5022; 0.0013 0.1668 0.7514; 0.1666 0.4128 0.7521; 0.0044 0.4906 0.9971; 0.0032 0.4948 0.5071; 0.1628 0.7458 0.5152; 0.9938 0.6608 0.7542; 0.1670 0.9254 0.7538; 0.3337 0.0118 0.0028; 0.4949 0.2533 0.9990; 0.3347 0.1757 0.2493; 0.4956 0.4165 0.2533; 0.4993 0.2551 0.5045; 0.3325 0.1695 0.7539; 0.4939 0.4138 0.7496; 0.3274 0.4864 0.0005; 0.5076 0.9216 0.2533; 0.3283 0.4943 0.5035; 0.3349 0.6586 0.7512; 0.4957 0.9201 0.7513; 0.8391 0.2492 0.9970; 0.6721 0.0090 0.5102; 0.8367 0.2494 0.5077; 0.6665 0.1729 0.7503; 0.8378 0.4132 0.7508; 0.8367 0.7509 0.0029; 0.6642 0.6665 0.2526; 0.8297 0.9216 0.2504; 0.6669 0.4942 0.5087; 0.6698 0.6697 0.7520; 0.8411 0.9151 0.7514", "Sc": "0.1641 0.7507 0.9745; 0.0032 0.6614 0.2436; 0.1654 0.9211 0.2417; 0.3321 0.0066 0.4934; 0.4986 0.7528 0.9973; 0.3310 0.6578 0.2485; 0.5004 0.7491 0.4963; 0.6717 0.0015 0.9836; 0.6650 0.1652 0.2488; 0.8314 0.4159 0.2491; 0.6642 0.4982 0.9850; 0.8372 0.7528 0.4926", "N": "0.9859 0.0071 0.1889; 0.1649 0.2431 0.1921; 0.0026 0.1684 0.4447; 0.1642 0.4131 0.4442; 0.0009 0.0026 0.6933; 0.1665 0.2487 0.6934; 0.0004 0.1667 0.9405; 0.1650 0.4093 0.9406; 0.0136 0.4869 0.1856; 0.1692 0.7513 0.1788; 0.0120 0.6558 0.4534; 0.1525 0.9070 0.4522; 0.0023 0.4970 0.6973; 0.1649 0.7508 0.7140; 0.9855 0.6529 0.9458; 0.1693 0.9373 0.9462; 0.3496 0.0120 0.1981; 0.4918 0.2585 0.1888; 0.3335 0.1851 0.4393; 0.4996 0.4181 0.4475; 0.3326 0.0044 0.6997; 0.4978 0.2499 0.6942; 0.3316 0.1719 0.9441; 0.4842 0.4091 0.9356; 0.3288 0.4806 0.1908; 0.5060 0.7572 0.2116; 0.3189 0.6588 0.4579; 0.5166 0.9282 0.4438; 0.3302 0.4952 0.6924; 0.4991 0.7506 0.7085; 0.3354 0.6456 0.9411; 0.4845 0.9272 0.9377; 0.6677 0.9911 0.1891; 0.8438 0.2440 0.1861; 0.6672 0.1732 0.4599; 0.8347 0.4139 0.4598; 0.6697 0.0011 0.7062; 0.8362 0.2485 0.6970; 0.6660 0.1838 0.9419; 0.8464 0.4083 0.9411; 0.6504 0.5065 0.1933; 0.8234 0.7557 0.1983; 0.6697 0.6506 0.4420; 0.8325 0.9354 0.4418; 0.6657 0.4988 0.7046; 0.8350 0.7502 0.6990; 0.6786 0.6771 0.9386; 0.8550 0.9093 0.9388"}}, "run_times": ["one phase's search with PET-MAD, and its r²SCAN+rVV10 relaxations in our DFT code (96 atoms): 159 s on 4 vCPUs (AMD EPYC).", "one phase's search with PET-MAD, and its r²SCAN+rVV10 relaxations in our DFT code (96 atoms): 189 s on 8 vCPUs (AMD EPYC).", "r²SCAN+rVV10 relaxations and responses to fields and strains, for 1 phase, in our DFT code (96 atoms): 761 s on 8 vCPUs (AMD EPYC).", "the phases relaxed again in r²SCAN, in our DFT code, with steps from PET-MAD (96 atoms): 40 s on 4 vCPUs (AMD EPYC).", "r²SCAN relaxations and responses to fields and strains, for 1 phase, in our DFT code (96 atoms): 698 s on 8 vCPUs (AMD EPYC).", "the phases relaxed again in PBEsol, in our DFT code, with steps from PET-MAD (96 atoms): 30 s on 4 vCPUs (AMD EPYC).", "PBEsol relaxations and responses to fields and strains, for 1 phase, in our DFT code (96 atoms): 401 s on 8 vCPUs (AMD EPYC).", "the phases relaxed again in LDA, in our DFT code, with steps from PET-MAD (96 atoms): 40 s on 4 vCPUs (AMD EPYC).", "LDA relaxations and responses to fields and strains, for 1 phase, in our DFT code (96 atoms): 289 s on 8 vCPUs (AMD EPYC).", "HSE06 relaxations and responses to fields and strains, for 1 phase, in our DFT code (96 atoms): 132 s on one H100."]}